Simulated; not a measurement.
{"solid": "V5Si3", "about": "A crystal that was calculated as a possible film or rival in conductors' atomic layer deposition. It may be unstable, or no solid at these temperatures. It was relaxed from a database's structure, with no shaking. No other forms were searched, so this needn't be the lowest or the usual one.", "method": "Plane-wave PAW DFT, with no Hubbard U or spin–orbit coupling. rev-vdW-DF2 made the structures, and the other functionals are single points on those. Each energy had a search for lower electronic states, and is extrapolated to no smearing. optB88-vdW is close kin to rev-vdW-DF2, so their agreement shows little, and RPBE has no dispersion, which leaves layered and molecular crystals strained or unbound. Every functional's thermal terms come from rev-vdW-DF2's harmonic phonons (by phonopy), at a fixed volume, with no electronic, magnetic or configurational entropy. Melting, sublimation and other changes of phase are ignored.", "lab_check": "Against 26 measured enthalpies of formation of silicides and aluminides, the mean absolute error was 0.032 eV an atom (5.9% of the mean size) in rev-vdW-DF2, 0.046 (8.6%) in r²SCAN+rVV10, 0.049 (9.1%) in optB88-vdW and 0.026 (4.8%) in RPBE. In rev-vdW-DF2, 226 differences between them of over 0.1 eV an atom (0.29 on average) were 15% off, and 100% had the right sign. So rev-vdW-DF2 met our pass mark (0.07 eV an atom and 15%, with differences under 50% off and 85% right in sign). Other solids weren't checked.", "formation_in_eV_an_atom": {"from": "solid V and solid Si", "static_energy": {"rev-vdW-DF2": -0.559, "r²SCAN+rVV10": -0.637, "optB88-vdW": -0.496, "RPBE": -0.573}, "agreement_on_that": "The methods agree on the sign, and range over 0.14 eV an atom, or 25% of their mean.", "enthalpy_at_298_K": {"rev-vdW-DF2": -0.556, "r²SCAN+rVV10": -0.634, "optB88-vdW": -0.493, "RPBE": -0.57}, "free_energy_at_200_°C": {"rev-vdW-DF2": -0.53, "r²SCAN+rVV10": -0.608, "optB88-vdW": -0.467, "RPBE": -0.544}, "free_energy_at_300_°C": {"rev-vdW-DF2": -0.524, "r²SCAN+rVV10": -0.602, "optB88-vdW": -0.461, "RPBE": -0.538}, "free_energy_at_400_°C": {"rev-vdW-DF2": -0.518, "r²SCAN+rVV10": -0.596, "optB88-vdW": -0.455, "RPBE": -0.533}}, "in_rev-vdW-DF2": {"space_group": "I4/mcm (140)", "volume_in_Å³_an_atom": 12.9, "shortest_distances_in_Å": {"Si–Si": 2.354, "Si–V": 2.474, "V–V": 2.354}, "structure": {"cell": {"a_Å": 7.028, "b_Å": 7.028, "c_Å": 7.028, "alpha": 96.441, "beta": 96.441, "gamma": 140.863}, "fractional_positions": "V 0.7251 0.5748 0.2999; V 0.2500 0.7500 0.5000; V 0.7749 0.0748 0.8497; V 0.2251 0.9252 0.1503; V 0.7500 0.2500 0.5000; V 0.4252 0.7251 0.1503; V 0.2749 0.4252 0.7001; V 0.9252 0.7749 0.7001; V 0.5748 0.2749 0.8497; V 0.0748 0.2251 0.2999; Si 0.3342 0.1658 0.5000; Si 0.7500 0.7500 0.0000; Si 0.1658 0.6658 0.8316; Si 0.6658 0.8342 0.5000; Si 0.2500 0.2500 0.0000; Si 0.8342 0.3342 0.1684"}, "phonons": {"atoms_in_the_supercell": 48, "highest_in_cm⁻¹_with_no_LO–TO_splitting": 540, "zero_point_energy_in_eV_an_atom": 0.051, "entropy_at_298_K_in_J/K_a_mole_of_formula_units": 172.6}}, "run_times": ["rev-vdW-DF2 relaxation of a crystal (16 atoms): 19 s on 16 vCPUs (AMD EPYC).", "rev-vdW-DF2 single point, with a search for lower electronic states (16 atoms): 28 s on 16 vCPUs (AMD EPYC).", "r²SCAN+rVV10 single point, with a search for lower electronic states (16 atoms): 68 s on 16 vCPUs (AMD EPYC).", "optB88-vdW single point, with a search for lower electronic states (16 atoms): 28 s on 16 vCPUs (AMD EPYC).", "RPBE single point, with a search for lower electronic states (16 atoms): 29 s on 16 vCPUs (AMD EPYC).", "rev-vdW-DF2 forces for phonopy's finite displacements, in the DFT code (48 atoms): 115 s on 16 vCPUs (AMD EPYC)."]}